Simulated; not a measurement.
{"formula": "Ba3Zr2O7", "space_group": "I4/mmm", "property": "orbital make-up of the electronic states", "method": {"name": "r²SCAN, with Löwdin's projections of the states", "program": "our DFT code", "known_error": "In our tests on 61 crystals, our DFT code and VASP agreed within 0.05 eV on a centre and 1 point on a share nine times in ten, but another choice of orbitals often changes a share by 10 to 60% of itself, and typically moves a centre by 0.1 eV, or by 0.3 for an early metal's d and 0.7 for a metal's p."}, "notes": ["Our DFT code projects the states on free atoms' orbitals, made orthogonal by Löwdin's method, and our own script averages over energy, so counts and shares are approximate.", "A shell's centre is the mean energy of the middle 80% of its filled states, over all its element's atoms, and its marks are the means around their 10% and 90% points. Its count includes its share of the bonds, so a formally empty shell has one too.", "What a shell has below the lowest energy that is counted, as in the 2s bands of N, O and F, is left out, so its count can be short.", "Energies are from the valence-band top, and states are counted down to −12 eV, or −17 for Ba 5p. A shell may have gaps between its marks, so its centre is a mean and needn't be a level. Weight in a distant band can pull a mark far out, and the centre too.", "The shares of the highest filled and the lowest empty state are means over any states that are degenerate with them. Those within 0.3 eV can differ, since a flatter band nearby can outweigh that state.", "The rest of the states lies in shells that aren't named, such as most elements' outer s, or in no orbital, as between the atoms. Most metals' empty p shells aren't projected on, so their neighbours' counts and shares take in part of that weight.", "The empty d shell of Ba is projected on for the shares, and not for the counts.", "The d shell of Ba is wide enough to take in part of the neighbours' states, so its weight in the filled states can be too high.", "These states are calculated without spin–orbit coupling, which would split Ba 5p.", "The remaining notes are on the crystal's structure and ground state.", "The gap in r²SCAN is typically 20 to 30% too narrow, by our tests."], "structure": {"cell": {"a": 4.203, "c": 21.854}, "sites": [["Ba", "2a", 0, 0, 0], ["Ba", "4e", 0, 0, 0.186], ["Zr", "4e", 0, 0, 0.4027], ["O", "2b", 0, 0, 0.5], ["O", "4e", 0, 0, 0.307], ["O", "8g", 0, 0.5, 0.0962]], "relaxed_in": "r²SCAN", "starting_structure": "a calculated one from the Materials Project"}, "values": {"filled_shells": {"Ba 5p": {"electrons_per_atom": 5.9, "centre_eV": -10.63, "lower_mark_eV": -10.9, "upper_mark_eV": -9.9}, "Zr 4d": {"electrons_per_atom": 1.9, "centre_eV": -2.58, "lower_mark_eV": -4.4, "upper_mark_eV": -1.4}, "O 2p": {"electrons_per_atom": 5.1, "centre_eV": -1.46, "lower_mark_eV": -3.1, "upper_mark_eV": -0.3}}, "shares_within_0.3_eV_of_the_valence_band_top_percent": {"O 2p": 94, "Ba 5d": 2, "the rest": 3}, "shares_within_0.3_eV_of_the_conduction_band_bottom_percent": {"Zr 4d": 85, "Ba 5d": 12, "O 2p": 2, "the rest": 1}, "shares_of_the_highest_filled_state_percent": {"O 2p": 98, "Ba 5d": 1, "the rest": 2}, "shares_of_the_lowest_empty_state_percent": {"Zr 4d": 87, "Ba 5d": 12, "the rest": 1}}, "ground_state": {"method": "r²SCAN", "program": "our DFT code", "energy_above_hull_meV_per_atom": 0, "magnetic_order": "none"}, "notes_on_the_results": {"notes": ["The highest energy at which Ba 5p holds most of the states is −10.26 eV, and the next band begins 6.40 eV above that."]}, "run_times": {"this_property": ["Our DFT code, r²SCAN single point with density of states, 2 runs (12 atoms, 6×6×6 k-mesh, 14×14×14 k-mesh for the density of states): 24 to 37 s each on 16 vCPUs (Intel Xeon).", "Of these, the runs added for the analysis of the shells used 6.4 vCPU-minutes.", "Of these, the runs added for the analysis of the band edges used 9.9 vCPU-minutes."]}}